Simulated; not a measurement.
{"property": "core-level binding energies and their shifts (XPS)", "surface": "amorphous SiO₂ with 4.1 Si–CH₃ per nm²", "species": "AlMe3 (trimethylaluminium), adsorbed whole. Its Al is bonded to 1 O of the surface.", "structure_from": "r²SCAN+rVV10 in our DFT code relaxed it, after a search with a learned potential. It's the lowest structure found in which the adsorbate stays whole, but the search also met a lower product of a reaction. In that functional it lies at -0.81 eV from the clean slab and the free adsorbate.", "series": ["Core levels after adsorption of the methylaluminium chlorides on amorphous SiO₂ with 4.1 Si–CH₃ per nm², changing the number of Cl", "Core levels after adsorption of compounds of Al on amorphous SiO₂ with 4.1 Si–CH₃ per nm², changing the ligands", "Core levels after adsorption of the compounds MMe3 on amorphous SiO₂ with 4.1 Si–CH₃ per nm², changing the central atom M", "Core levels after adsorption of AlMe3 on the metals, nitrides and oxides that meet in selective deposition, changing the surface", "Core levels after adsorption of AlMe3 on amorphous SiO₂, changing how the surface is ended"], "slab": "The slab was cut from a glass that the learned potential PET-MAD-S 1.6 quenched from the melt, and that r²SCAN+rVV10 relaxed to zero stress. Its lower part is held, and the cut bonds there are capped with H or OH. That potential chose which silanols to condense, and annealed the top, and r²SCAN+rVV10 then chose among several forms. CH₃ took the place of every silanol's OH, and one Si bears two. Here its cell has 54 O, 29 Si, 33 H, 9 C and Al in all, on 1.45 nm², which makes 0.69 of the added species per nm². This is one patch of 1.5 nm² of one glass, whose sites differ from each other and from other patches'. It has strained small rings, and hollows about 5 Å deep. Its CH₃ are crowded, so taking one off can also release strain.", "definition": "A binding energy is the energy that takes one electron out of that atom's core shell, with the other electrons relaxed and the nuclei held, as in the main line of an X-ray photoelectron spectrum (XPS). It counts from the clean face's vacuum level, with the substrate's own lines held where they are on the clean face, as spectra are aligned in practice. A measured spectrum counts from the sample's Fermi level, and so lies several eV lower, so it's the distances between the lines here, the substrate's included, that compare with one. A shift is this line less the other, so that a positive one is a higher binding energy. Its initial-state part is the change in the depth of the shell's Kohn–Sham level without a hole, and its final-state part is the rest, which is negative where the hole is better screened. Satellites, multiplets and vibrations are left out.", "method": "Plane-wave PAW DFT in VASP 6.6.1, in r²SCAN, HSE06 and PBEsol, all on that one structure, with a cutoff of 450 eV, real-space projectors, Gaussian smearing of 0.05 eV, the Γ point, and the Coulomb kernel cut off across the vacuum. The PAW files are O, Si_GW, H, C and Al_GW. Each energy is the difference of two self-consistent total energies, with and without the hole (ΔSCF). The hole is spherical and has no spin, and the rest of the core is frozen. The runs have no spin. The electron leaves the slab. Our own classical correction turns the thin slab, with a hole in every cell, into a thick solid with one hole. It treats the hole as a charge in a layered dielectric (after Komsa and Pasquarello, Phys. Rev. Lett. 110, 095505, 2013), whose permittivity is the slab's own answer to a field in r²SCAN. With a hole the bands' fillings are held, with few or no empty bands, so VASP's warnings of too few bands and of their order are expected. The energy is minimised until a step gains under 3 meV, or for at most 16 steps (twice, if those still gain over 30), in PBEsol from the ground state's orbitals, and then in each other functional from the last one's. That aims at the state which grows out of the ground state, though where the hole pulls an empty level down, electrons can drift into it. Charges are Bader's, from critic2, and count the hole's own. They're only a rough guide to a shift, since a hole makes its atom's basin swell, and the border between two atoms of one element moves easily. So a species' gain of Bader electrons overstates what the hole draws from the slab, most of all where its atom is bonded to the surface. A bond here is a distance within about 0.4 Å of the sum of two covalent radii.", "scale": "The calculation gives only differences, so each functional is made to match one measured line of each element, which no shift depends on: Al 2p3/2 at 72.7 eV from the Fermi level in aluminium (as given by Preobrajenski et al., 2021), with HSE06 made to match r²SCAN on AlCl3 gas instead; C 1s at 290.84 eV in CH4 gas (as given by Wang and Chong, 2025); O 1s at 539.9 eV in H2O gas (as given by Ozaki et al., 2016); Si 2p3/2 at 107.1 eV in SiH4 gas (our estimate from the 107.3 eV that Ozaki et al., 2016 give for Si 2p, which we take for the doublet's centre). ", "known_errors": "Our lab check was on OH, water and small molecules on oxides, half of them on TiO₂. r²SCAN missed 14 measured shifts between two lines of one element in one sample by 0.30 eV on average, or 11% of their mean size (HSE06 by 0.31 eV and PBEsol by 0.29 eV), and by 1.1 at most, and had the right sign in 14 of the 14 of 0.2 eV or more. It missed 4 distances between lines of unlike elements by 0.34 eV on average, or 0.16% (HSE06 by 0.26 eV and PBEsol by 0.53 eV), and by 0.5 at most. That met our own marks. It had no case like this one, with such a species on this sort of substrate, so these values' errors may be larger. The scale of Al is set in a metallic crystal, and carries over to other materials less well. On such scales r²SCAN's binding energies of gases were off from measurements by -0.1 to +0.1 eV for Sn, -1.2 to -0.3 eV for Ti, -1.1 to -0.3 eV for Cr, +0.3 to +0.4 eV for Fe and +0.2 to +0.9 eV for Co (at most 0.3%), and no other element was tested. A distance between such a line and another element's has that error too, and shifts between like compounds should be surer. On the molecules by which we chose the PAW files, r²SCAN's shifts differed on average from those of all-electron PySCF, whose whole core relaxes, by 0.15 eV for Al (6%; 6 molecules; 0.09 eV in the final-state part alone), 0.05 eV for C (1%; 10 molecules; 0.03 eV in the final-state part alone), 0.03 eV for O (2%; 8 molecules; 0.05 eV in the final-state part alone) and 0.18 eV for Si (7%; 6 molecules; 0.11 eV in the final-state part alone). In tests on a few insulators and semiconductors, a line moved by 0.03 eV on average and 0.16 at most with the holes twice as far apart, at the same coverage (21 holes, in PBEsol); by 0.03 eV on average and 0.10 at most with a thicker slab (9 holes, in PBEsol); by 0.01 eV on average and 0.08 at most with a finer k-mesh (15 holes, in PBEsol); by 0.03 eV on average and 0.13 at most with a cutoff of 600 eV and exact projectors (9 holes, in r²SCAN). Between our thin slabs of one compound, the distance of the substrate's own lines from each other varies by up to about 0.4 eV (0.7 in SrTiO₃). No shift of a surface species from a free molecule was checked against measurements, and such a one also has the error of the face's vacuum level. The lines are for this coverage, and include the field of the species in the other cells. In three PBEsol tests outside metals, a quarter of the coverage moved a line by 0.14 to 0.37 eV, or 14 to 27% of the species' change to the vacuum level. A line also depends on its structure: bonds 0.02 Å shorter moved one molecule's Hf 4f by 0.22 eV.", "substrate": {"about": "Its own lines are of a hole on one atom near the clean slab's middle, which is only 5 Å under its outermost atoms, moved by their initial-state shifts to the mean of that element's atoms there.", "binding_energy_eV": {"Si 2p3/2": {"r²SCAN": 108.09, "HSE06": 108.1, "PBEsol": 107.83}, "O 1s": {"r²SCAN": 537.34, "HSE06": 537.28, "PBEsol": 537.31}}, "standard_deviation_of_those_atoms'_levels_in_r²SCAN_eV": {"Si": 0.22, "O": 0.18}, "electronic_permittivity_in_the_slab's_middle_in_r²SCAN": 2.3, "change_of_the_vacuum_level_from_the_clean_face's_in_r²SCAN_eV": 0.61}, "lines": [{"line": "Al 2p3/2", "atom": "Al1", "which_is": "Al in AlMe3, bonded to 3 C, and to O of the surface", "atoms_like_it_with_itself": 1, "bond_lengths_ang": {"C": [1.97, 1.98, 1.98], "surface O": [2.11]}, "height_over_the_clean_face's_outermost_heavy_atom_ang": 0.6, "binding_energy_eV": {"r²SCAN": 77.3, "HSE06": 77.23, "PBEsol": 77.21}, "shifts": [{"from": "free AlMe3's Al bonded to 3 C", "eV": {"r²SCAN": -2.04, "HSE06": -2.07, "PBEsol": -2.11}, "initial-state_part_in_r²SCAN_eV": -1.15, "final-state_part_in_r²SCAN_eV": -0.89}], "in_r²SCAN": {"bader_charge_without_and_with_the_hole_e": [2.3, 2.38], "species'_gain_of_bader_electrons_with_the_hole": 0.12, "correction_for_the_hole's_images_already_included_eV": 2.42}}, {"line": "C 1s", "atom": "C2", "which_is": "C in AlMe3, bonded to 3 H and Al", "atoms_like_it_with_itself": 3, "bond_lengths_ang": {"H": [1.1, 1.1, 1.1], "Al": [1.98]}, "height_over_the_clean_face's_outermost_heavy_atom_ang": 0.7, "binding_energy_eV": {"r²SCAN": 287.61, "HSE06": 287.63, "PBEsol": 287.68}, "shifts": [{"from": "free AlMe3's C bonded to 3 H and Al", "eV": {"r²SCAN": -1.84, "HSE06": -1.85, "PBEsol": -1.87}, "initial-state_part_in_r²SCAN_eV": -1.07, "final-state_part_in_r²SCAN_eV": -0.77}], "in_r²SCAN": {"bader_charge_without_and_with_the_hole_e": [-0.69, -1.33], "species'_gain_of_bader_electrons_with_the_hole": 0.06, "range_of_the_like_atoms'_initial-state_shifts_from_this_one_eV": [-0.03, 0.1], "correction_for_the_hole's_images_already_included_eV": 2.42}}, {"line": "O 1s", "atom": "O3", "which_is": "surface O bonded to 2 Si, and to Al of the species", "atoms_like_it_with_itself": 1, "bond_lengths_ang": {"Si": [1.64, 1.66], "species Al": [2.11]}, "height_over_the_clean_face's_outermost_heavy_atom_ang": -1.5, "binding_energy_eV": {"r²SCAN": 537.84, "HSE06": 537.8, "PBEsol": 537.8}, "shifts": [{"from": "the substrate's own line", "eV": {"r²SCAN": 0.51, "HSE06": 0.52, "PBEsol": 0.49}, "initial-state_part_in_r²SCAN_eV": 0.58, "final-state_part_in_r²SCAN_eV": -0.07}], "in_r²SCAN": {"bader_charge_without_and_with_the_hole_e": [-1.66, -0.95], "correction_for_the_hole's_images_already_included_eV": 2.24}}], "agreement_of_the_functionals": {"shifts_whose_sign_they_agree_on": 3, "shifts_whose_sign_they_disagree_on": 0, "their_mean_span": "0.04 eV, or 3% of the shifts' mean size"}, "clean_face's_top_atoms'_binding_energies_in_r²SCAN_eV": ["C bonded to 3 H and Si, 0.7 Å deep: 289.31", "O bonded to 2 Si, 1.6 Å deep: 537.11"], "structure": {"about": "In Å, with z along the outward normal. The atoms with lines are numbered, and the rest of the species and the slab's nearest atoms follow.", "cell_ang": [[12.048, 0.0, 0.0], [-0.184, 12.041, 0.0], [0.0, 0.0, 23.0]], "atoms": ["Al1 0.00 0.00 0.00", "C2 -0.27 -1.96 0.08", "O3 0.41 0.24 -2.06", "C 1.65 0.65 0.88", "H 1.34 1.02 1.87", "H 2.16 1.48 0.40", "H 2.39 -0.13 1.07", "H 0.09 -2.47 -0.82", "H -1.33 -2.23 0.18", "H 0.26 -2.41 0.93", "C -1.53 1.24 0.14", "H -1.47 2.04 -0.61", "H -2.49 0.74 0.01", "H -1.55 1.74 1.11", "Si -0.77 -0.08 -3.15", "Si 1.88 0.79 -2.63", "H 3.22 -0.34 -0.95", "H 2.87 3.69 0.24", "O 1.85 2.31 -2.13", "O -1.91 -0.76 -2.24", "H -4.03 2.37 -1.18", "O -0.15 -1.15 -4.18", "O 1.72 0.80 -4.28", "O -1.28 1.31 -3.82", "H 2.61 -3.23 -1.41", "C 3.19 -0.33 -2.04", "H 2.95 -1.34 -2.38", "H -5.38 1.72 -0.26", "C 2.74 4.40 -0.59", "H -3.22 -4.71 -0.51", "H 2.14 -4.92 -1.57", "O -4.07 -2.36 -1.63", "C -5.10 2.48 -0.99", "Si 2.98 3.46 -2.15", "Si -3.00 -1.84 -2.72", "O -2.19 -3.17 -3.25", "C 2.96 -4.26 -1.31", "H 1.71 4.75 -0.55"]}, "run_times": ["the ground state of a slab in VASP, in PBEsol and then r²SCAN and then HSE06, with its answer to a field (126 atoms): 685 s on 16 vCPUs (Intel Xeon).", "a core hole of a slab in VASP, in PBEsol and then r²SCAN and then HSE06, 3 runs (126 atoms): 450 to 498 s each on 16 vCPUs (AMD EPYC)."]}